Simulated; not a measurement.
{"formula": "C12H23PSe", "space_group": "P-1", "property": "Bader charges", "method": {"name": "r²SCAN+rVV10, with Bader's analysis of the density", "program": "our DFT code", "known_error": "In our tests on over 100 crystals, our DFT code's and VASP's mean charges of an element differed by 0.01 e in the median, and by about 0.3 e at most, in perchlorates, where our DFT code's match a calculation with all the electrons."}, "notes": ["Sites are numbered by element in the order of the structure's list, and are given only where an element's atoms differ by 0.05 e or more.", "A Bader charge is not an oxidation state: in a salt it's usually smaller, and in an alloy it also counts how the atoms share the space.", "Our own script averages the atoms' charges, and gives any maximum of the density on a bond between two like atoms of a non-metal or metalloid to those atoms.", "The remaining notes are on the crystal's structure and ground state.", "In a crystal of molecules, the gap in r²SCAN+rVV10 was typically 35 to 45% narrower than by G₀W₀ in our tests."], "values": {"mean_charges_e": {"C": -0.14, "H": 0.01, "P": 2.01, "Se": -0.58}, "charges_of_unlike_sites_e": {"C1": 0.02, "C2": 0.01, "C3": 0.01, "C4": 0.03, "C5": -0.02, "C6": -0.65, "C7": -0.6, "C8": -0.6, "C9": 0.03, "C10": 0.02, "C11": 0.01, "C12": 0.01, "H1": 0.0, "H2": 0.01, "H3": 0.01, "H4": 0.0, "H5": -0.02, "H6": 0.01, "H7": 0.05, "H8": -0.01, "H9": 0.01, "H10": 0.02, "H11": -0.01, "H12": -0.01, "H13": -0.01, "H14": 0.06, "H15": 0.05, "H16": 0.07, "H17": 0.01, "H18": 0.0, "H19": 0.0, "H20": 0.02, "H21": 0.0, "H22": 0.01, "H23": 0.01}, "mean_basin_volumes_Å3": {"C": 8.7, "H": 6.7, "P": 8.9, "Se": 37.6}}, "structure": {"cell": {"a": 6.987, "b": 9.691, "c": 10.469, "alpha": 115.78, "beta": 102.02, "gamma": 92.23}, "sites": [["C", "2i", 0.0357, 0.4232, 0.2792], ["C", "2i", 0.0566, 0.5279, 0.8382], ["C", "2i", 0.0574, 0.7343, 0.7427], ["C", "2i", 0.2094, 0.957, 0.3454], ["C", "2i", 0.2286, 0.917, 0.4727], ["C", "2i", 0.2612, 0.8728, 0.0911], ["C", "2i", 0.2838, 0.549, 0.8837], ["C", "2i", 0.2853, 0.7671, 0.7844], ["C", "2i", 0.3004, 0.8458, 0.2266], ["C", "2i", 0.3526, 0.4874, 0.6298], ["C", "2i", 0.3818, 0.4516, 0.7611], ["C", "2i", 0.3842, 0.6598, 0.6674], ["H", "2i", 0.0045, 0.4049, 0.7992], ["H", "2i", 0.0016, 0.5904, 0.9357], ["H", "2i", 0.0026, 0.8273, 0.8257], ["H", "2i", 0.0055, 0.7452, 0.6416], ["H", "2i", 0.0325, 0.513, 0.3871], ["H", "2i", 0.0531, 0.9544, 0.2978], ["H", "2i", 0.1022, 0.8525, 0.0412], ["H", "2i", 0.1362, 0.807, 0.4384], ["H", "2i", 0.1923, 0.4184, 0.2805], ["H", "2i", 0.1842, 1.0055, 0.5652], ["H", "2i", 0.206, 0.434, 0.5572], ["H", "2i", 0.2404, 0.7264, 0.1958], ["H", "2i", 0.2814, 0.0758, 0.3846], ["H", "2i", 0.3145, 0.9925, 0.1182], ["H", "2i", 0.3264, 0.5149, 0.9713], ["H", "2i", 0.3276, 0.887, 0.8068], ["H", "2i", 0.3261, 0.3295, 0.7233], ["H", "2i", 0.3292, 0.6725, 0.5678], ["H", "2i", 0.3814, 0.9044, 0.5126], ["H", "2i", 0.46, 0.8579, 0.2704], ["H", "2i", 0.4559, 0.4294, 0.5655], ["H", "2i", 0.457, 0.2968, 0.295], ["H", "2i", 0.4596, 0.5325, 0.1897], ["P", "2i", 0.3835, 0.752, 0.9531], ["Se", "2i", 0.3026, 0.2, 0.9671]], "relaxed_in": "r²SCAN+rVV10", "starting_structure": "a measured one from the Crystallography Open Database"}, "ground_state": {"method": "r²SCAN+rVV10", "program": "our DFT code", "energy_above_hull_meV_per_atom": 41, "magnetic_order": "none"}, "run_times": {"this_property": ["Our DFT code, r²SCAN+rVV10 single point with Bader charges (74 atoms, 80 k-points): 34 s on 16 vCPUs (Intel Xeon)."]}}